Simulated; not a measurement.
{"formula": "LaPt4Ge12", "space_group": "Im-3", "property": "surface energy and work function", "of": {"face": "(1 0 0)", "terminations": ["3 Ge (out of 4 Ge), with 4 Pt at 0.88 Å beneath it as cut", "Ge (out of 4 Ge), with LaGe4 at 1.25 Å, 4 Ge at 2.53 Å and 4 Pt at 3.42 Å beneath it as cut"]}, "method": {"name": "r²SCAN on a slab", "program": "dft", "known_error": "In our r²SCAN tests, work functions were 0.2 eV too low on average and up to 0.7 (37 faces of 16 crystals), and five elements' mean surface energies within 21% of measurement; compounds' are untested."}, "notes": ["The surface stress is rough: in our test on one face of a metal, it went from 0.8 to 1.9 N/m with the mesh and the thickness.", "The cut shares one plane's atoms unevenly between the two sides, and a face that ends in a whole plane can have very different values.", "The slab's two sides differ, so its energy and stress are their means, and any pair of numbers is in the order of the terminations.", "The slab is bare and stoichiometric. A learned potential (PET-OMat) chose its cut and starting positions, from which r²SCAN relaxed it, with its middle held. A reconstruction may have been missed, and no other thickness was tried.", "The values leave out spin–orbit coupling."], "caution": "Some of these results are doubtful; see the notes after them.", "values": {"mean_surface_energy_J_per_m2": 1.09, "work_function_eV": [4.53, 4.08], "mean_tensile_surface_stress_averaged_over_directions_N_per_m": -0.1, "outer_atoms_move_out_from_slab_middle_A": [{"Ge": {"least": -0.12, "greatest": 0.02}}, {"Ge": -0.22}]}, "structure": {"cell": {"a": 8.659}, "sites": [["La", "2a", 0, 0, 0], ["Pt", "8c", 0.25, 0.25, 0.25], ["Ge", "24g", 0, 0.1508, 0.3554]], "relaxed_in": "r²SCAN", "starting_structure": "a calculated one from the Materials Project", "slab": {"atoms": 51, "thickness_A": 13.0, "surface_cell": {"a": 8.66, "b": 8.66, "gamma": 90.0}}}, "ground_state": {"method": "r²SCAN", "program": "dft", "energy_above_hull_meV_per_atom": 10, "magnetic_order": "none"}, "notes_on_the_results": {"notes": ["Relaxing forms new Ge–Ge bonds of 2.66 Å in place of severed ones.", "It moves Ge atoms by up to 1.2 Å, so the values are of a face that has rearranged, and may no longer end as it was cut.", "The cut breaks 8.0 Pt–Ge (2.50 Å), 6.7 La–Ge (3.34 Å) and 5.3 Ge–Ge (2.50 to 2.61 Å) bonds per nm², for the two new faces together.", "Another cut of this face gives 1.02 J/m², as the mean of its two sides."]}, "run_times": {"this_property": ["The learned potential PET-OMat, first guess at the structure, which DFT may not use (17 atoms): 8 s on 4 vCPUs (AMD EPYC).", "The learned potential PET-OMat, screening and relaxations of candidate slabs, 3 runs (at most 112 atoms): from 2.0 min (1 face) to 6.5 min (7 faces) on 16 vCPUs, summing to 13 min.", "r²SCAN relaxation in a fixed cell, 6 runs (cell with vacuum): from 40 s (34 atoms, 25 k-points, 5 steps) to 6.1 min (68 atoms, 15 k-points, 10 steps) on 16 vCPUs (AMD EPYC), summing to 18 min.", "r²SCAN single point, 10 runs: from 54 s (34 atoms, 64 k-points, cell with vacuum) to 3.1 min (68 atoms, 32 k-points, cell with vacuum) on 16 vCPUs (AMD EPYC), summing to 18 min.", "Together these used 13 vCPU-hours.", "These runs were for 6 cuts of its faces together."]}}